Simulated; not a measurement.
{"formula": "TaNbMoFe", "space_group": "F-43m", "property": "magnetocrystalline anisotropy and orbital moments", "method": {"name": "r²SCAN with spin–orbit coupling, in the projected form, by second variation, summed by tetrahedra", "program": "dft", "known_error": "On 20 ferromagnetic metals in our tests, given their measured structures and orders, it had the measured easy direction for 16 and the anisotropy constant within a factor of two for 10, but another order can reverse its sign. r²SCAN has no unique form for spins that can tilt. On 60 random magnets with small cells, in the DFT code but with smearing, older PAW data and coarser k-meshes, the spin–orbit part in its multicollinear form, which we trust less, differed from the projected form's by a median of 21%, and had the other sign for 6. In the projected form, second variation came within 10% of self-consistent runs for 56 of the 58 of those that had both."}, "notes": ["The anisotropy is for 0 K, and includes the dipolar energy. We haven't tested the orbital moments against measurements.", "The remaining notes are on the crystal's structure and ground state.", "r²SCAN puts the magnetic metals Cr, Fe and Co too low in energy beside many of their compounds, so one that has been made can seem unstable, most of all where that element is among its competing phases.", "r²SCAN can give a metal moments that are too large, or that the real one lacks, and can choose the wrong order."], "caution": "Some of these results are doubtful; see the notes after them.", "structure": {"cell": {"a": 6.289}, "sites": [["Ta", "4a", 0, 0, 0], ["Nb", "4b", 0.5, 0.5, 0.5], ["Mo", "4c", 0.25, 0.25, 0.25], ["Fe", "4d", 0.75, 0.75, 0.75]], "relaxed_in": "r²SCAN", "starting_structure": "a calculated one from the Alexandria database"}, "values": {"anisotropy_constant_MJ_per_m3": 0.0027, "anisotropy_energy_meV_per_magnetic_atom": 0.001, "easy_axis": "c", "direction_is_clear_of_the_k_point_error": false, "orbital_moments_μB": {"spins along c": {"Mo": -0.001, "Fe": 0.054}, "spins along a": {"Mo": -0.008, "Fe": 0.055}}}, "ground_state": {"method": "r²SCAN", "program": "dft", "energy_above_hull_meV_per_atom": 79, "magnetic_order": "antiferromagnetic"}, "notes_on_the_results": {"notes": ["In the calculated order, spins are opposed in 2/3 of the Fe–Fe pairs at 4.45 Å and in none at 6.29 Å. The real crystal's pattern can be another.", "Spin–orbit coupling is added to the collinear state by second variation. In r²SCAN the spin moments within atomic spheres are Mo ±0.07, Fe ±1.63 μB.", "The easy axis comes out as c. Spins at right angles to it, along a, cost 0.0010 meV per magnetic atom more, so K = 0.003 MJ/m³, to within about 0.068 from the k-points and how they are summed. K is too near its error, so which direction is easier isn't settled. The order has less symmetry than the crystal, and this is for the domain whose spins are reversed by the shortest step along [011] and kept by that along [110].", "In meV per magnetic atom, the energy along a less that along c is made of −0.0011 from spin–orbit coupling in second variation with smearing, +0.0079 from removing the smearing and −0.0058 from the dipolar fields between the atoms (without a sample's shape). Half the change in each element's spin–orbit energy is Ta −0.0533, Nb +0.0004, Mo +0.1391, Fe −0.0634. That splits what two elements cause together equally between them, and would add up to the first part if second order were exact. The shares leave out what removing the smearing adds, so they are at best a rough guide to which element causes the anisotropy.", "Orbital moments are means over a site's atoms, projected on orthogonalised (Löwdin) atomic orbitals, in second variation, and positive where parallel to the atom's spin.", "The elements' parts nearly cancel, so second variation may be far off a self-consistent result.", "The dipolar part is summed over the spin density of the run without spin–orbit coupling. It leaves out each atom's field on itself, taking an atom to be all the points that lie nearest to it. With touching spheres as the atoms, it would be −0.0059 meV per magnetic atom, in place of −0.0058.", "In its projected form, r²SCAN sees the spin density only along the direction that is being tested, so a tilt of the spins away from that direction has no exchange field.", "By the DFT code's own check, second variation's spin–orbit part may be off even in sign, through terms of higher order in the coupling or too coarse a k-mesh.", "The finest k-mesh has 3,456 points. The directions' energies are summed on it by tetrahedra, which have no smearing but converge more slowly with the k-mesh. The density, the spin and orbital moments and the elements' shares have a Gaussian smearing of 0.1 eV. The PAW data and the cutoff, of 561 eV, are the defaults of the DFT code."]}, "run_times": {"this_property": ["r²SCAN single point (8 atoms, 432 k-points, spin-polarised): 61 s on 4 vCPUs (Intel Xeon).", "NumPy and SciPy, dipolar sum over the spin density: 5 s on 4 vCPUs (Intel Xeon).", "r²SCAN single point with force-theorem magnetic anisotropy, continued from the converged state (8 atoms, 432 k-points, 3,456-point k-mesh for the non-self-consistent bands, spin-polarised): 7.0 min on 4 vCPUs (Intel Xeon).", "Together these used 32 vCPU-minutes."]}}